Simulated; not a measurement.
{"formula": "CsBaCuF6", "space_group": "C2/m", "property": "relaxed structure and formation energy", "method": {"name": "r²SCAN", "program": "dft", "known_error": "On oxides and halides in our tests, it missed measured formation enthalpies by 0.07 eV per atom and volumes by 1% on average. Its competing phases and elements may have used any of our builds. Put on one zero, their energies agreed within 0.13 meV per atom in nine of ten, but about one magnetic run in fifty ended in another state."}, "notes": ["The hull is built from a list of measured and predicted phases of these elements, in the same method. Most of those were relaxed by a learned potential and then loosely by DFT, which in a few left the potential's cell as it was.", "In our tests the cohesive energies of 22 transition metals missed by 0.4 eV per atom on average, and a compound carries its elements' errors in proportion.", "A label such as Cu1 counts that element's sites, in the structure's order.", "The formation energy is relative to bcc Cs, bcc Ba, fcc Cu and F₂ molecules.", "Our list of phases has no other structure of this formula, so none was compared.", "Its gap is called direct or indirect in the zone of the magnetic cell, which is twice as large as the crystal's primitive cell and folds its bands.", "r²SCAN can choose the wrong magnetic order, or give one to a crystal that really has none."], "caution": "Some of these results are doubtful; see the notes after them.", "structure": {"cell": {"a": 12.484, "b": 8.324, "c": 7.999, "beta": 125.43}, "sites": [["Cs", "4i", 0.3384, 0, 0.5555], ["Ba", "4e", 0.25, 0.25, 0], ["Cu", "2a", 0, 0, 0], ["Cu", "2c", 0, 0, 0.5], ["F", "4i", 0.0706, 0, 0.8428], ["F", "4i", 0.3809, 0, 0.1772], ["F", "8j", 0.1224, 0.1502, 0.592], ["F", "8j", 0.1231, 0.1635, 0.1656]], "relaxed_in": "r²SCAN", "before_relaxation": {"source": "a calculated one from the Alexandria database", "space_group": "C2/m", "cell": {"a": 12.737, "b": 8.438, "c": 8.195, "beta": 126.28}, "sites": [["Cs", "4i", 0.3379, 0, 0.562], ["Ba", "4e", 0.25, 0.25, 0], ["Cu", "2a", 0, 0, 0], ["Cu", "2c", 0, 0, 0.5], ["F", "4i", 0.07, 0, 0.8425], ["F", "4i", 0.3849, 0, 0.166], ["F", "8j", 0.1237, 0.151, 0.5949], ["F", "8j", 0.1258, 0.1643, 0.1661]]}}, "values": {"formation_energy_eV_per_atom": -2.841, "energy_above_hull_meV_per_atom": 49, "cohesive_energy_eV_per_atom": 4.16, "band_gap_eV": 1.15, "gap_is_direct": false, "least_direct_gap_eV": 1.17, "density_g_per_cm3": 4.39, "volume_Å3_per_atom": 18.81, "magnetic_order": "antiferromagnetic", "kind_of_order_is_decided_in_this_method": false, "net_moment_μB_per_formula_unit": 0.0, "dimensions_of_bonding": 3, "is_polar": false, "nearest_neighbours_Å": {"Cu–F": 1.77, "Ba–F": 2.51, "Cs–F": 2.86}, "neighbours": {"Cs": "10 F at 2.86 to 3.44 Å", "Ba": "8 F at 2.51 to 2.80 Å", "Cu1": "6 F (4 at 1.90 and 2 at 1.91 Å) [CuF₆ octahedron]", "Cu2": "6 F (4 at 1.77 and 2 at 2.34 Å)", "F1": "2 Cu at 1.91 and 2.34 Å (140° apart) and 2 Ba at 2.77 Å", "F2": "2 Ba at 2.51 Å (112° apart) and 2 Cs at 2.86 and 3.36 Å", "F3": "1 Cu at 1.77 Å, 1 Ba at 2.80 Å and 2 Cs at 3.14 and 3.28 Å", "F4": "1 Cu at 1.90 Å, 1 Ba at 2.69 Å and 2 Cs at 3.01 and 3.44 Å"}, "shortest_distances_of_other_pairs_Å": {"Ba–Cu": 3.75, "Cs–Cu": 3.98, "Cu–Cu": 4.0}, "lowest_mixture_of_other_formulas": [{"formula": "Ba3Cu2F12", "space_group": "Pnnm", "share_of_atoms": 0.472, "formation_energy_eV_per_atom": -3.083, "structure_is_by_analogy": true}, {"formula": "Cs2CuF5", "space_group": "P4/mmm", "share_of_atoms": 0.444, "formation_energy_eV_per_atom": -2.442, "structure_is_from": "Alexandria"}, {"formula": "BaF2", "space_group": "Fm-3m", "share_of_atoms": 0.083, "formation_energy_eV_per_atom": -4.183, "structure_is_from": "the Materials Project"}], "energy_above_that_mixture_meV_per_atom": 49}, "notes_on_the_results": {"notes": ["DFT reaches this structure both by itself and after a learned potential has taken the relaxation's first steps. No distortion of lower symmetry was looked for, except any that an order of spins or orbitals brings, so the crystal may be unstable against one.", "Through its 8 F, Ba shares edges with 2 Ba and 4 Cu. Through its 6 F, each Cu shares edges with 4 Ba, and corners with 2 Cu (Cu–F–Cu 140°). That count leaves out Cs.", "The magnetic order is undecided, since the lowest states are too close to rank with confidence. The spins lie 7.5 Å or more apart and hardly couple, so they would be paramagnetic at all but the lowest temperatures.", "The gap depends on the order: in r²SCAN and on the same k-points, another state, with a net moment of 1.0 μB per formula unit, has a gap that is 0.13 eV narrower.", "Without a U, the gap in r²SCAN of a compound with moments on an open d shell can be several times too narrow."]}, "run_times": {"relaxation_and_ground_state": ["The learned potential PET-MAD, first guess at the structure, which DFT may not use (18 atoms): 16 s on 4 vCPUs (AMD EPYC).", "r²SCAN single point, 7 runs (18 atoms): from 9 s (24 k-points, light settings) to 37 s (3×3×3 k-mesh, spin-polarised) on 4 vCPUs (Intel Xeon), summing to 2.4 min.", "r²SCAN single point, 7 runs (spin-polarised): from 7 s (36 atoms, 15 k-points, light settings) to 57 s (36 atoms, 64 k-points) on 16 vCPUs, summing to 3.4 min.", "r²SCAN relaxation, 2 runs (18 atoms, spin-polarised): 8 s (3×3×3 k-mesh, 6 steps) and 52 s (60 k-points, 9 steps) on 16 vCPUs.", "r²SCAN single point with band energies, 2 runs (36 atoms, 64 k-points, spin-polarised): 90 s (bands at 53 k-points) and 2.8 min (bands at 59 k-points) on 16 vCPUs (Intel Xeon).", "Together these used 2.5 vCPU-hours."]}}